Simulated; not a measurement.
{"formula": "CaCoP", "space_group": "P2_13", "property": "relaxed structure and formation energy", "method": {"name": "r²SCAN", "program": "dft", "known_error": "On compounds other than oxides and halides in our tests, it missed measured formation enthalpies by 0.06 eV per atom and volumes by 1.6% on average. Its competing phases and elements may have used any of our builds. Put on one zero, their energies agreed within 0.13 meV per atom in nine of ten, but about one magnetic run in fifty ended in another state."}, "notes": ["A learned potential took the relaxation's first steps, and DFT finished it. No distortion of lower symmetry was looked for, except any that an order of spins or orbitals brings, so the crystal may be unstable against one.", "The hull is built from a list of measured and predicted phases of these elements, in the same method. Most of those were relaxed by a learned potential and then loosely by DFT, which in a few left the potential's cell as it was.", "In our tests the cohesive energies of 22 transition metals missed by 0.4 eV per atom on average, and a compound carries its elements' errors in proportion.", "The states at the Fermi level are averaged over about 0.1 eV.", "The formation energy is relative to fcc Ca, ferromagnetic fcc Co (lower in r²SCAN than its usual form) and black P (measured enthalpies usually start from red P or else from white P, which lies higher).", "r²SCAN puts the magnetic metals Cr, Fe and Co too low in energy beside many of their compounds, so one that has been made can seem unstable, most of all where that element is among its competing phases. In our tests, the formation energies of CoSb, Co₂P, Zr₂Co, HfCo₂, FeGe, FeSi and Cr₃Si lay about 0.1 to 0.2 eV per atom above measured ones, but those of Pt's alloys with Cr or Fe (CrPt₃, FePt, FePt₃ and Fe₃Pt) lay about as far below."], "values": {"formation_energy_eV_per_atom": -0.803, "energy_above_hull_meV_per_atom": 111, "cohesive_energy_eV_per_atom": 4.2, "band_gap_eV": 0.0, "states_at_fermi_level_per_eV_per_atom": 0.27, "unenhanced_sommerfeld_coefficient_mJ_per_K2_per_mol_of_atoms": 0.63, "density_g_per_cm3": 4.15, "volume_Å3_per_atom": 17.35, "magnetic_order": "none", "dimensions_of_bonding": 3, "is_polar": false, "nearest_neighbours_Å": {"Co–P": 2.14, "Ca–P": 2.93}, "neighbours": {"Ca": "4 P (1 at 2.93 and 3 at 3.02 Å) and 1 Co at 2.94 Å [CaP₄, all to one side, with angles of 77 and 115°; 3 more P at 3.45 Å]", "Co": "3 P at 2.14 Å [CoP₃ trigonal plane]", "P": "3 Co at 2.14 Å and 4 Ca (1 at 2.93 and 3 at 3.02 Å)"}, "shortest_distances_of_other_pairs_Å": {"Ca–Ca": 3.63, "Co–Co": 3.67}, "lowest_mixture_of_other_formulas": [{"formula": "Ca3P2", "space_group": "C2/m", "share_of_atoms": 0.417, "formation_energy_eV_per_atom": -1.334, "structure_is_from": "OQMD"}, {"formula": "CaCo2P2", "space_group": "I4/mmm", "share_of_atoms": 0.417, "formation_energy_eV_per_atom": -0.858, "structure_is_from": "the Materials Project"}, {"formula": "Co", "share_of_atoms": 0.167}], "energy_above_that_mixture_meV_per_atom": 111}, "structure": {"cell": {"a": 5.927}, "sites": [["Ca", "4a", 0.1226, 0.1226, 0.1226], ["Co", "4a", 0.4092, 0.4092, 0.4092], ["P", "4a", 0.8375, 0.8375, 0.8375]], "relaxed_in": "r²SCAN", "before_relaxation": {"source": "a calculated one from the Open Quantum Materials Database", "space_group": "P2_13", "cell": {"a": 5.954}, "sites": [["Ca", "4a", 0.1201, 0.1201, 0.1201], ["Co", "4a", 0.4089, 0.4089, 0.4089], ["P", "4a", 0.8356, 0.8356, 0.8356]]}}, "notes_on_the_results": {"notes": ["Through its 4 P, Ca shares edges with 3 Co, and corners with 12 Ca (Ca–P–Ca 74 to 136°) and 6 Co. Through its 3 P, Co shares edges with 3 Ca, and corners with 6 Ca and 6 Co (Co–P–Co 118°).", "Another structure of this formula, one from Alexandria in space group P4/nmm, lies 23 meV per atom below the crystal. That structure has a formation energy of −0.825 eV per atom and 19.1 Å³ per atom, and is listed with 6 atoms in its primitive cell. On its own mesh of k-points, that structure's gap is zero in r²SCAN (a full calculation may find another magnetic order, and a gap that differs by about 1 eV).", "No lower state came from starting with parallel or opposed spins.", "It has no gap, as the valence and conduction bands overlap, by at least 0.63 eV."]}, "run_times": {"relaxation_and_ground_state": ["The learned potential PET-OMat, first guess at the structure, which DFT may not use (12 atoms): 9 s on 4 vCPUs (AMD EPYC).", "r²SCAN single point, 6 runs (12 atoms): from 7 s (250 k-points, light settings) to 20 s (250 k-points, spin-polarised, light settings) on 4 vCPUs (AMD EPYC), summing to 87 s.", "r²SCAN single point, 5 runs (spin-polarised, light settings): from 26 s to 54 s (both of those: 24 atoms, 128 k-points) on 16 vCPUs (AMD EPYC), summing to 3.0 min.", "r²SCAN relaxation (12 atoms, 250 k-points, 5 steps): 9 s on 16 vCPUs (AMD EPYC).", "r²SCAN single point with band energies, 2 runs (12 atoms, 250 k-points): 15 s (bands at 17 k-points) and 33 s (bands at 69 k-points) on 4 vCPUs (AMD EPYC).", "r²SCAN single point with band energies (12 atoms, 250 k-points, bands at 197 k-points): 14 s on 16 vCPUs (AMD EPYC).", "Together these used 63 vCPU-minutes."]}}